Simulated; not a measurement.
{"formula": "Zr2TiNbN", "space_group": "P4/mmm", "property": "orbital make-up of the electronic states", "method": {"name": "r²SCAN, with Löwdin's projections of the states", "program": "our DFT code", "known_error": "In our tests on 61 crystals, our DFT code and VASP agreed within 0.05 eV on a centre and 1 point on a share nine times in ten, but another choice of orbitals often changes a share by 10 to 60% of itself, and typically moves a centre by 0.1 eV, or by 0.3 for an early metal's d and 0.7 for a metal's p."}, "notes": ["Our DFT code projects the states on free atoms' orbitals, made orthogonal by Löwdin's method, and our own script averages over energy, so counts and shares are approximate.", "A shell's centre is the mean energy of the middle 80% of its filled states, over all its element's atoms, and its marks are the means around their 10% and 90% points. Its count includes its share of the bonds, so a formally empty shell has one too.", "What a shell has below the lowest energy that is counted, as in the 2s bands of N, O and F, is left out, so its count can be short.", "Energies are from the Fermi level, and states are counted down to −12 eV. A shell may have gaps between its marks, so its centre is a mean and needn't be a level. Weight in a distant band can pull a mark far out, and the centre too.", "Densities of states are of both spins, and are converged to about 5%, except beside narrow peaks and in dips. Those at the Fermi level are averaged over about 0.1 eV, so beside a steep edge they take in its tail.", "The rest of the states lies in shells that aren't named, such as most elements' outer s, or in no orbital, as between the atoms. Most metals' empty p shells aren't projected on, so their neighbours' counts and shares take in part of that weight."], "structure": {"cell": {"a": 4.58, "c": 4.029}, "sites": [["Zr", "2e", 0, 0.5, 0.5], ["Ti", "1a", 0, 0, 0], ["Nb", "1c", 0.5, 0.5, 0], ["N", "1b", 0, 0, 0.5]], "relaxed_in": "r²SCAN", "starting_structure": "a calculated one from the Alexandria database"}, "values": {"filled_shells": {"Zr 4d": {"electrons_per_atom": 2.9, "centre_eV": -1.82, "lower_mark_eV": -4.7, "upper_mark_eV": -0.4}, "Ti 3d": {"electrons_per_atom": 2.6, "centre_eV": -1.92, "lower_mark_eV": -5.1, "upper_mark_eV": -0.4}, "Nb 4d": {"electrons_per_atom": 4.3, "centre_eV": -1.25, "lower_mark_eV": -2.5, "upper_mark_eV": -0.3}, "N 2p": {"electrons_per_atom": 4.1, "centre_eV": -4.8, "lower_mark_eV": -5.9, "upper_mark_eV": -3.2}}, "states_at_the_fermi_level_per_eV_per_atom": 0.61, "mean_states_per_eV_per_atom_in_ranges_from_the_fermi_level": {"−1.5 to 0 eV": 1.0, "−0.3 to 0 eV": 0.79, "0 to 0.3 eV": 0.73, "0 to 1.5 eV": 0.76}, "shares_at_the_fermi_level_percent": {"Zr 4d": 35, "Nb 4d": 31, "Ti 3d": 17, "N 2p": 1, "the rest": 16}, "states_at_the_fermi_level_per_eV_per_atom_of_its_element": {"Zr 4d": 0.53, "Ti 3d": 0.53, "Nb 4d": 0.94, "N 2p": 0.021}}, "ground_state": {"method": "r²SCAN", "program": "our DFT code", "energy_above_hull_meV_per_atom": 77, "magnetic_order": "none"}, "notes_on_the_results": {"notes": ["Within 1.5 eV of the Fermi level the density of states, per eV and atom and averaged over about 0.1 eV, is highest (1.21) at −1.05 eV. It stays above half of that from −2.18 to +0.78 eV, which reaches beyond those 1.5 eV. Within 1.5 eV of the Fermi level it is lowest (0.48) at +0.90 eV."]}, "run_times": {"this_property": ["Our DFT code, r²SCAN single point with density of states (5 atoms, 576 k-points, 3,136-point k-mesh for the density of states): 22 s on 4 vCPUs (AMD EPYC)."]}}